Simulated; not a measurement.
{"formula": "C8H17N5O2", "space_group": "P-1", "property": "electric field gradients and quadrupole couplings", "method": {"name": "r²SCAN+rVV10", "program": "dft", "known_error": "In our tests on 74 crystals, 83 quadrupole couplings of various elements lay typically 10% from the measured ones, and within 25% four times in five, though small ones can be far off."}, "notes": ["The gradients are for atoms at rest. Vzz is the tensor's principal value of largest size. A coupling is the size of eQVzz/h, for the isotope's tabulated quadrupole moment Q (Stone, IAEA, INDC(NDS)-0833, 2021). A site's number counts its element's sites in the structure's order.", "Our tests had no ²H, and no ¹⁴N in a molecule. Where water or a CH₃, NH₃ or NH₄ group turns, a measured coupling is an average, and can be far smaller.", "The remaining notes are on the crystal's structure and ground state.", "In a crystal of molecules, the gap in r²SCAN+rVV10 was typically 35 to 45% narrower than by G₀W₀ in our tests."], "caution": "Some of these results are doubtful; see the notes after them.", "values": {"sites": {"C1": {"Vzz_1e21_V_per_m2": 3.84, "asymmetry": 0.43}, "C2": {"Vzz_1e21_V_per_m2": 0.76, "asymmetry": 0.78}, "C3": {"Vzz_1e21_V_per_m2": -0.4, "asymmetry": 0.94}, "C4": {"Vzz_1e21_V_per_m2": 2.92, "asymmetry": 0.06}, "C5": {"Vzz_1e21_V_per_m2": -0.26, "asymmetry": 0.84}, "C6": {"Vzz_1e21_V_per_m2": 3.84, "asymmetry": 0.16}, "C7": {"Vzz_1e21_V_per_m2": 2.93, "asymmetry": 0.11}, "C8": {"Vzz_1e21_V_per_m2": 3.66, "asymmetry": 0.13}, "H1": {"Vzz_1e21_V_per_m2": 2.76, "asymmetry": 0.02, "isotope": "2H", "quadrupole_coupling_size_MHz": 0.19, "highest_NQR_line_MHz": 0.144}, "H2": {"Vzz_1e21_V_per_m2": 2.74, "asymmetry": 0.03, "isotope": "2H", "quadrupole_coupling_size_MHz": 0.189, "highest_NQR_line_MHz": 0.143}, "H3": {"Vzz_1e21_V_per_m2": 2.76, "asymmetry": 0.04, "isotope": "2H", "quadrupole_coupling_size_MHz": 0.191, "highest_NQR_line_MHz": 0.145}, "H4": {"Vzz_1e21_V_per_m2": 2.8, "asymmetry": 0.03, "isotope": "2H", "quadrupole_coupling_size_MHz": 0.193, "highest_NQR_line_MHz": 0.146}, "H5": {"Vzz_1e21_V_per_m2": 2.75, "asymmetry": 0.02, "isotope": "2H", "quadrupole_coupling_size_MHz": 0.19, "highest_NQR_line_MHz": 0.143}, "H6": {"Vzz_1e21_V_per_m2": 2.74, "asymmetry": 0.02, "isotope": "2H", "quadrupole_coupling_size_MHz": 0.189, "highest_NQR_line_MHz": 0.143}, "H7": {"Vzz_1e21_V_per_m2": 2.67, "asymmetry": 0.08, "isotope": "2H", "quadrupole_coupling_size_MHz": 0.184, "highest_NQR_line_MHz": 0.142}, "H8": {"Vzz_1e21_V_per_m2": 2.77, "asymmetry": 0.02, "isotope": "2H", "quadrupole_coupling_size_MHz": 0.191, "highest_NQR_line_MHz": 0.145}, "H9": {"Vzz_1e21_V_per_m2": 2.9, "asymmetry": 0.21, "isotope": "2H", "quadrupole_coupling_size_MHz": 0.201, "highest_NQR_line_MHz": 0.161}, "H10": {"Vzz_1e21_V_per_m2": 2.6, "asymmetry": 0.08, "isotope": "2H", "quadrupole_coupling_size_MHz": 0.18, "highest_NQR_line_MHz": 0.138}, "H11": {"Vzz_1e21_V_per_m2": 3.12, "asymmetry": 0.19, "isotope": "2H", "quadrupole_coupling_size_MHz": 0.216, "highest_NQR_line_MHz": 0.172}, "H12": {"Vzz_1e21_V_per_m2": 2.64, "asymmetry": 0.07, "isotope": "2H", "quadrupole_coupling_size_MHz": 0.182, "highest_NQR_line_MHz": 0.14}, "H13": {"Vzz_1e21_V_per_m2": 3.75, "asymmetry": 0.15, "isotope": "2H", "quadrupole_coupling_size_MHz": 0.259, "highest_NQR_line_MHz": 0.204}, "H14": {"Vzz_1e21_V_per_m2": 2.63, "asymmetry": 0.19, "isotope": "2H", "quadrupole_coupling_size_MHz": 0.182, "highest_NQR_line_MHz": 0.145}, "H15": {"Vzz_1e21_V_per_m2": 2.61, "asymmetry": 0.07, "isotope": "2H", "quadrupole_coupling_size_MHz": 0.18, "highest_NQR_line_MHz": 0.138}, "H16": {"Vzz_1e21_V_per_m2": 2.84, "asymmetry": 0.21, "isotope": "2H", "quadrupole_coupling_size_MHz": 0.196, "highest_NQR_line_MHz": 0.158}, "H17": {"Vzz_1e21_V_per_m2": 3.2, "asymmetry": 0.16, "isotope": "2H", "quadrupole_coupling_size_MHz": 0.221, "highest_NQR_line_MHz": 0.175}, "O1": {"Vzz_1e21_V_per_m2": -15.8, "asymmetry": 0.94, "isotope": "17O", "quadrupole_coupling_size_MHz": 9.79, "highest_NQR_line_MHz": 2.61}, "O2": {"Vzz_1e21_V_per_m2": 15.3, "asymmetry": 0.98, "isotope": "17O", "quadrupole_coupling_size_MHz": 9.47, "highest_NQR_line_MHz": 2.51}, "N1": {"Vzz_1e21_V_per_m2": -5.8, "asymmetry": 0.88, "Vzz_axis": "at 58° to its shortest bond (to C)", "isotope": "14N", "quadrupole_coupling_size_MHz": 2.87, "highest_NQR_line_MHz": 2.78}, "N2": {"Vzz_1e21_V_per_m2": -5.42, "asymmetry": 0.85, "Vzz_axis": "at 55° to its shortest bond (to C)", "isotope": "14N", "quadrupole_coupling_size_MHz": 2.68, "highest_NQR_line_MHz": 2.58}, "N3": {"Vzz_1e21_V_per_m2": -6.2, "asymmetry": 0.58, "Vzz_axis": "at 55° to its shortest bond (to C)", "isotope": "14N", "quadrupole_coupling_size_MHz": 3.06, "highest_NQR_line_MHz": 2.74}, "N4": {"Vzz_1e21_V_per_m2": -7.22, "asymmetry": 0.34, "Vzz_axis": "at 87° to the line to its nearest atom, an H", "isotope": "14N", "quadrupole_coupling_size_MHz": 3.57, "highest_NQR_line_MHz": 2.98}, "N5": {"Vzz_1e21_V_per_m2": -6.28, "asymmetry": 0.45, "Vzz_axis": "at 90° to the line to its nearest atom, an H", "isotope": "14N", "quadrupole_coupling_size_MHz": 3.1, "highest_NQR_line_MHz": 2.67}}}, "structure": {"cell": {"a": 5.757, "b": 8.879, "c": 10.462, "alpha": 89.27, "beta": 75.91, "gamma": 84.45}, "sites": [["C", "2i", 0.007, 0.328, 0.3866], ["C", "2i", 0.0735, 0.242, 0.4981], ["C", "2i", 0.0812, 0.1405, 0.8447], ["C", "2i", 0.1, 0.3914, 0.1702], ["C", "2i", 0.1139, 0.9912, 0.77], ["C", "2i", 0.1767, 0.8131, 0.0819], ["C", "2i", 0.2563, 0.5162, 0.6962], ["C", "2i", 0.3728, 0.9506, 0.6954], ["H", "2i", 0.0003, 0.9976, 0.6997], ["H", "2i", 0.0546, 0.9001, 0.8382], ["H", "2i", 0.0707, 0.7463, 0.4123], ["H", "2i", 0.1179, 0.1224, 0.4708], ["H", "2i", 0.1456, 0.2302, 0.7764], ["H", "2i", 0.1925, 0.1331, 0.9161], ["H", "2i", 0.1848, 0.7068, 0.0283], ["H", "2i", 0.2352, 0.2826, 0.5173], ["H", "2i", 0.2055, 0.43, 0.9716], ["H", "2i", 0.2439, 0.8987, 0.0095], ["H", "2i", 0.3813, 0.8868, 0.1881], ["H", "2i", 0.3914, 0.8427, 0.6424], ["H", "2i", 0.4064, 0.3117, 0.0376], ["H", "2i", 0.3613, 0.1542, 0.2372], ["H", "2i", 0.4286, 0.0382, 0.6219], ["H", "2i", 0.42, 0.5719, 0.4167], ["H", "2i", 0.4824, 0.6273, 0.2506], ["O", "2i", 0.3355, 0.7875, 0.1676], ["O", "2i", 0.4725, 0.0594, 0.2163], ["N", "2i", 0.1104, 0.5241, 0.8179], ["N", "2i", 0.1659, 0.3137, 0.27], ["N", "2i", 0.2032, 0.5886, 0.5897], ["N", "2i", 0.2544, 0.3824, 0.0521], ["N", "2i", 0.4657, 0.4318, 0.6754]], "relaxed_in": "r²SCAN+rVV10", "starting_structure": "a measured one from the Crystallography Open Database"}, "ground_state": {"method": "r²SCAN+rVV10", "program": "dft", "energy_above_hull_meV_per_atom": 111, "magnetic_order": "none"}, "notes_on_the_results": {"notes": ["By Löwdin's projections, N3's p orbital along the axis of Vzz holds 1.56 electrons, and the two across it 1.23 each on average; N4's p orbital along the axis of Vzz holds 1.65 electrons, and the two across it 1.28 each on average; N5's p orbital along the axis of Vzz holds 1.63 electrons, and the two across it 1.30 each on average. These counts move charge from anions to cations, so they compare only between sites with like neighbours, and to about 0.03 electron. In our tests such counts followed large changes of a gradient, but not always those of about 10%.", "Where the asymmetry is near 1, Vzz's sign and axis say little.", "The remaining notes are on the crystal's structure and ground state.", "Its volume ends 6% smaller than in the measured structure from which it began. The calculation leaves out thermal and zero-point expansion."]}, "run_times": {"this_property": ["r²SCAN+rVV10 single point with electric field gradients (64 atoms, 84 k-points): 24 s on 16 vCPUs (Intel Xeon).", "r²SCAN+rVV10 single point (64 atoms, 84 k-points): 25 s on 16 vCPUs (AMD EPYC).", "Together these used 13 vCPU-minutes."]}}